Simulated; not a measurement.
{"formula": "SrNi4Ga2", "space_group": "I4/mcm", "property": "Bader charges", "method": {"name": "r²SCAN, with Bader's analysis of the density", "program": "our DFT code", "known_error": "In our tests on over 100 crystals, our DFT code's and VASP's mean charges of an element differed by 0.01 e in the median, and by about 0.3 e at most, in perchlorates, where our DFT code's match a calculation with all the electrons."}, "notes": ["A Bader charge is not an oxidation state: in a salt it's usually smaller, and in an alloy it also counts how the atoms share the space.", "Our own script averages the atoms' charges, and gives any maximum of the density on a bond between two like atoms of a non-metal or metalloid to those atoms.", "Electrons between the atoms, as in an electride, count as an atom's unless the density has a maximum there."], "structure": {"cell": {"a": 7.531, "c": 7.366}, "sites": [["Sr", "4a", 0, 0, 0.25], ["Ni", "16l", 0.1369, 0.6369, 0.1611], ["Ga", "8h", 0.3418, 0.8418, 0]], "relaxed_in": "r²SCAN", "starting_structure": "a calculated one, made by putting other elements into a structure from the Materials Project or the Crystallography Open Database and relaxing it with the learned potential PET-OMat"}, "values": {"mean_charges_e": {"Sr": 1.31, "Ni": -0.37, "Ga": 0.08}, "mean_basin_volumes_Å3": {"Sr": 17.4, "Ni": 13.9, "Ga": 15.7}}, "ground_state": {"method": "r²SCAN", "program": "our DFT code", "energy_above_hull_meV_per_atom": 46, "magnetic_order": "none"}, "run_times": {"this_property": ["Our DFT code, r²SCAN single point with Bader charges (14 atoms, 8×8×8 k-mesh): 46 s on 4 vCPUs (AMD EPYC)."]}}